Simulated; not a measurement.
{"formula": "La2O2Te", "space_group": "I4/mmm", "property": "relaxed structure and ground state", "method": {"name": "rev-vdW-DF2", "program": "VASP 6.6.1", "in_general": "The crystal is relaxed with density functional theory in VASP, a plane-wave PAW code, using rev-vdW-DF2, a nonlocal van der Waals functional, with spin. DFT starts from a learned potential's guess (PET-MAD or PET-OMat) where that lies near the starting structure, and from the starting structure too where the guess goes far. A few collinear magnetic orders are tried wherever a moment survives, and the relaxation keeps the starting symmetry unless such an order lowers it. All this is at 0 K, for perfectly ordered crystals, without zero-point energy, spin–orbit coupling or a Hubbard U. VASP gives the energies, forces and stresses, and our own optimiser moves the atoms and the cell, with the stress corrected for the finite cutoff.", "caveats": ["Spin–orbit coupling, which is left out, may narrow this gap. In our tests on 257 tellurides, pooled over methods from PBE and r²SCAN to hybrids and G₀W₀, it took 0.2 eV off the gap in the median, and up to 0.6."]}, "values": {"volume_Å3_per_atom": 22.06, "density_g_per_cm3": 6.59, "formation_energy_eV_per_atom": -3.142, "band_gap_eV": 2.04, "least_direct_gap_eV": 2.15, "magnetic_order": "none"}, "structure": {"cell": {"a": 4.117, "c": 13.017}, "sites": [["La", "4e", 0, 0, 0.3419], ["O", "4d", 0, 0.5, 0.25], ["Te", "2a", 0, 0, 0]], "relaxed_in": "rev-vdW-DF2", "starting_structure": "a measured one from the Crystallography Open Database", "before_relaxation": {"space_group": "I4/mmm", "cell": {"a": 4.123, "c": 13.096}, "sites": [["La", "4e", 0, 0, 0.3417], ["O", "4d", 0, 0.5, 0.25], ["Te", "2a", 0, 0, 0]]}}, "measured": ["Measured at an unlisted temperature: a = 4.123 Å and c = 13.096 Å (Weber and Schleid, Zeitschrift für anorganische und allgemeine Chemie 625, 1833, 1999; COD 1522145). The relaxed volume is 0.9% smaller. In the measured cell, the relaxed fractional coordinates put every atom within 0.01 Å of its measured place."], "notes_on_the_results": {"notes": ["Relaxed La₂O₂Te: space group I4/mmm, 5 atoms in the primitive cell, 22.06 Å³ per atom, 6.59 g/cm³", "Neighbours: La has 4 O at 2.38 Å and 4 Te at 3.56 Å [LaO₄Te₄ square antiprism]. O has 4 La at 2.38 Å. Te has 8 La at 3.56 Å. The shortest La–La distance is 3.77 Å.", "Formation energy: −3.142 eV per atom, from double hcp La (space group P6_3/mmc), O₂ molecules and trigonal Te (space group P3_121).", "Magnetism: no moments survive from a start with parallel spins.", "Band gap (rev-vdW-DF2): 2.04 eV, indirect, from a point near k = (0.26, 0, 0) to the zone-boundary point k = (0, 0, 1). The least direct gap is 2.15 eV, at Γ. Spin–orbit coupling, which is left out, may narrow this gap. In our tests on 257 tellurides, pooled over methods from PBE and r²SCAN to hybrids and G₀W₀, it took 0.2 eV off the gap in the median, and up to 0.6. Here k is in the reciprocal axes of the conventional cell."]}, "run_times": {"this_calculation": ["VASP, rev-vdW-DF2 single point, 2 runs (5 atoms): 47 s (75 k-points, spin-polarised, light settings) and 47 s (200 k-points) on 16 vCPUs.", "The learned potential PET-OMat, finite-difference Hessian to precondition DFT's relaxation (5 atoms): 13 s on 4 vCPUs (Intel Xeon).", "VASP, rev-vdW-DF2 relaxation (5 atoms, 75 k-points, 3 steps): 48 s on 16 vCPUs (Intel Xeon).", "VASP, rev-vdW-DF2 single point with band energies (5 atoms, 100 k-points, bands at 80 k-points): 60 s on 16 vCPUs (AMD EPYC).", "Together these used 55 vCPU-minutes."]}}